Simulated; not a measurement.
{"formula": "Ge", "crystal": "Ge", "space_group": "Fd-3m", "property": "how much a point defect lowers the lattice thermal conductivity", "of": {"defect": "Mo on Ge's site", "site": "8a (0.125, 0.125, 0.125)", "charge": -1, "unpaired_electrons": 1, "masses_amu": {"Mo": 96.0, "Ge": 72.6}, "1e20_per_cm3_as_percent_of_the_atoms": 0.23}, "method": {"programs": "VASP 6.6.1, with our own scripts for the relaxations and force constants", "steps": ["The defect's spin and starting structure were taken from a separate search of ours in VASP, among several structures. By that search's energies in r²SCAN, set against HSE06's band edges, this is its stable charge for Fermi levels from 0.68 to 0.76 eV above the valence-band top, in a gap of 0.76 eV.", "The aim was to relax it in r²SCAN in supercells of 64 and 216 sites, and in HSE06 and PBEsol in 64, in a uniform background charge, and to take its force constants from moving the nearby atoms by ±0.02 Å, for its scattering of phonons. The runs have a cutoff of 420 eV and one k-point, away from Γ, but for r²SCAN's relaxation in the small supercell, which has 4 symmetric ones."], "sites_in_the_supercells": {"small": 64, "large": 216}}, "no_result": "No steady minimum was found in r²SCAN, in the small supercell. The last of the 3 structures whose force constants were calculated had another state of the electrons when it was calculated again from fresh orbitals.", "structure": {"host": {"cell_in_Å": {"r²SCAN": {"a": 5.68}, "HSE06": {"a": 5.675}, "PBEsol": {"a": 5.701}}, "sites_in_r²SCAN": [["Ge", "8a", 0.125, 0.125, 0.125]], "origin_choice": 2, "starting_structure": "a measured one from the Crystallography Open Database"}}, "notes": ["VASP prints its BRMIX warning once in a charged cell's first, rough run, since that starts from neutral atoms' density. That one is harmless."], "run_times": ["r²SCAN relaxation in VASP, 3 runs (64 atoms): 180 to 1,646 s each on 32 vCPUs (AMD EPYC, Intel Xeon).", "r²SCAN relaxation in VASP (64 atoms): 221 s on 16 vCPUs (AMD EPYC).", "r²SCAN force constants in VASP (64 atoms): 8,746 s on 16 vCPUs (AMD EPYC)."]}